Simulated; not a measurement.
{"formula": "Rb2NaTlF6", "space_group": "Fm-3m", "property": "refractive index and optical absorption", "method": {"name": "r²SCAN by independent particles, moved to HSE06's gap, without excitons, local fields, phonons or spin–orbit coupling", "program": "dft", "known_error": "In our tests on 54 crystals with direct gaps over 1.2 eV, it missed the refractive index measured below the gap by 3% on average, while Abbe numbers were about a quarter too high, and absorption near the edge was often only half the measured."}, "notes": ["If p, d or f levels of Tl form a band edge, spin–orbit coupling mixes them, which can brighten a weak or forbidden transition, though not one that parity forbids.", "The onsets rest on HSE06's gap, which is too narrow in such halides, and leave out excitons, which lower a real edge and so take back part of that error. In our tests on five, that gap lay from 1.5 eV under the measured edge of absorption to 0.3 above it.", "The remaining notes are on the crystal's structure and ground state.", "The gap of a halide in r²SCAN is typically 25 to 35% too narrow, by our tests."], "structure": {"cell": {"a": 8.793}, "sites": [["Rb", "8c", 0.25, 0.25, 0.25], ["Na", "4a", 0, 0, 0], ["Tl", "4b", 0.5, 0.5, 0.5], ["F", "24e", 0.2542, 0, 0]], "relaxed_in": "r²SCAN", "starting_structure": "a calculated one from the Materials Project"}, "values": {"refractive_index_at_long_wavelengths": 1.49, "electronic_permittivity": 2.22, "refractive_index_at_589_nm": 1.5, "abbe_number": 61, "onset_of_direct_absorption_at_1_per_μm_eV": 6.32, "onset_above_band_gap_eV": 0.63, "onset_of_direct_absorption_at_10_per_μm_eV": 6.54, "direct_absorption_at_589_nm_per_μm": 0, "efficiency_of_an_ideal_solar_cell_0.5_μm_thick_by_direct_absorption_percent": 0.0}, "ground_state": {"method": "r²SCAN", "program": "dft", "energy_above_hull_meV_per_atom": 0, "magnetic_order": "none"}, "notes_on_the_results": {"notes": ["Every transition is moved up by 1.28 eV, which makes the least direct gap 5.69 eV, as in HSE06. That is also its band gap.", "The transition across r²SCAN's least direct gap, at Γ, is forbidden or nearly so: its Kane energy 2|p|²/m is under 0.01 eV. The first transition at that point whose mean Kane energy is 1 eV or more lies 0.66 eV higher.", "Direct absorption that is under 1 per μm, but can still matter in a thick piece, begins at the least direct gap of 5.69 eV.", "Up to 13 eV, the mean ε₂, smoothed by 0.1 eV, has peaks of 1.7 at 7.2 eV, 2.8 at 8.5 eV, 0.92 at 10.4 eV and 1.7 at 12.0 eV."]}, "run_times": {"this_property": ["HSE06 single point with band energies (10 atoms, 3×3×3 k-mesh, bands at 3 k-points): 7 s on 16 vCPUs (AMD EPYC).", "r²SCAN single point with independent-particle optics (10 atoms, 5×5×5 k-mesh, 76 bands, k·p interpolation between the k-points): 23 s on 4 vCPUs (Intel Xeon).", "r²SCAN single point with independent-particle optics (10 atoms, 5×5×5 k-mesh, 1 k-point for the optics, 20 empty bands): 8 s on 4 vCPUs (Intel Xeon).", "Together these used 3.9 vCPU-minutes."]}}